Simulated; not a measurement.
{"formula": "CaAlTaO5", "space_group": "P2_1/c", "property": "band gap", "method": {"name": "HSE06, without phonons or spin–orbit coupling, but for the values that name the coupling", "program": "dft"}, "notes": ["Whether the gap is direct is left open, since the calculated cell is nearly 2 copies of a smaller one, whose bands it folds together.", "The change that spin–orbit coupling makes to the gap is from HSE06 made self-consistent with it."], "structure": {"cell": {"a": 6.72, "b": 8.938, "c": 7.65, "beta": 118.71}, "sites": [["Ca", "4e", 0.2484, 0.1675, 0.7486], ["Al", "4e", 0.2503, 0.6835, 0.25], ["Ta", "2a", 0, 0, 0], ["Ta", "2d", 0.5, 0, 0.5], ["O", "4e", 0.0092, 0.7039, 0.6127], ["O", "4e", 0.2209, 0.558, 0.4121], ["O", "4e", 0.2503, 0.0744, 0.2498], ["O", "4e", 0.2781, 0.5582, 0.0867], ["O", "4e", 0.4911, 0.7038, 0.8871]], "relaxed_in": "r²SCAN", "starting_structure": "a calculated one from the Materials Project"}, "values": {"band_gap_eV": 5.58, "gap_type": null, "least_direct_gap_eV": null, "band_gap_with_spin_orbit_eV": 5.54}, "ground_state": {"method": "r²SCAN", "program": "dft", "energy_above_hull_meV_per_atom": 7, "band_gap_eV": 4.49, "band_gap_with_spin_orbit_eV": 4.43, "magnetic_order": "none"}, "notes_on_the_results": {"notes": ["The remaining notes are on the crystal's structure and ground state.", "The crystal's structure is within 0.1 Å of space group C2/c."], "on_the_method": {"known_error": "In our tests on 35 oxides of early transition metals to which it gave over 4 eV, HSE06's gap was always wider than the measured one, mostly an edge of absorption, by 1.0 eV on average."}}, "run_times": {"this_property": ["HSE06 single point with band energies, 2 runs (32 atoms): 18 s (12 k-points, bands at 1 k-point) and 36 s (20 k-points, bands at 7 k-points) on 16 vCPUs (AMD EPYC).", "HSE06+SOC single point with band energies (32 atoms, 12 k-points, bands at 1 k-point): 64 s on 32 vCPUs (AMD EPYC).", "Together these used 49 vCPU-minutes."]}}